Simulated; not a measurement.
{"formula": "Sc2Fe2CP2", "space_group": "C2/m", "property": "magnetic moments under pressure", "method": {"name": "r²SCAN, from cells of slightly less and more volume with the shape and atoms relaxed, at 0 K", "program": "dft", "known_error": "In our tests of r²SCAN on three strongly magnetic metals, the net moment's fall with pressure was within 12% of the measured one in two of them, but three times too small in YFe₂, and in 29 crystals whose d ln m/d ln V was 1 or more, another meta-GGA found no magnetic order in half, and typically differed by a factor of two in the rest."}, "notes": ["The remaining notes are on the crystal's structure and ground state.", "r²SCAN puts the magnetic metals Cr, Fe and Co too low in energy beside many of their compounds, so one that has been made can seem unstable, most of all where that element is among its competing phases."], "caution": "The crystal's structure or ground state is in some doubt; see the notes after the results.", "values": {"log_moment_slope_with_log_volume": 6.06, "hydrostatic_bulk_modulus_GPa": 102}, "structure": {"cell": {"a": 10.121, "b": 3.657, "c": 6.255, "beta": 127.63}, "sites": [["Sc", "4i", 0.4363, 0, 0.7004], ["Fe", "4i", 0.2026, 0, 0.0921], ["C", "2a", 0, 0, 0], ["P", "4i", 0.1626, 0, 0.6973]], "relaxed_in": "r²SCAN", "starting_structure": "a calculated one from the Alexandria database"}, "ground_state": {"method": "r²SCAN", "program": "dft", "energy_above_hull_meV_per_atom": 137, "magnetic_order": "antiferromagnetic"}, "notes_on_the_results": {"notes": ["With 2% less and more volume (steps of 0.02 in ln V), and the shape and atoms relaxed, in the same magnetic order, the pressure changes by +2.23 and −1.86 GPa, which is a bulk modulus of 102 GPa. Each 1% of volume changes a by 0.45%, b by 0.08% and c by 0.15%, and the angles too.", "The integral of the spin density's size, which is 0.35 μB per atom, changes by −12.31% when squeezed and by +11.95% when stretched, so d ln m/d ln V is 6.06.", "The remaining notes are on the crystal's structure and ground state.", "DFT often gives a metal weak moments that the real one lacks, so this one's may not be real."]}, "run_times": {"this_property": ["r²SCAN relaxation in a fixed cell, 11 runs (14 atoms, 567 k-points, spin-polarised): from 2.2 min (3 steps) to 4.2 min (5 steps) on 16 vCPUs (Intel Xeon), summing to 32 min."]}}